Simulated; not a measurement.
{"formula": "TiBi2", "space_group": "Fddd", "property": "dilute substitutional solute", "of": {"solute": "Mn"}, "method": {"name": "r²SCAN supercell, relaxed in a fixed cell and corrected for its strain", "program": "dft", "known_error": "In pure non-magnetic metals, plain r²SCAN missed 22 measured heats of solution by 0.13 eV on average and up to 0.5, 32 changes of volume by 0.6 Å³ and up to 3.8, with transition metals' the worst, and 18 bindings with a vacancy by 0.07 eV and up to 0.2, and all three heats at saturation were 0.3 to 0.7 eV too high; no compound was checked."}, "notes": ["One atom of Mn took the place of one of Ti or Bi in a supercell of 48 atoms that repeats every 10.2 Å, and the atoms were relaxed in the fixed cell. Each of three unlike sites was calculated.", "An element's sites are numbered in the order in which the structure lists them.", "The values leave out spin–orbit coupling."], "values": {"heat_of_solution_from_its_element_eV": null, "heat_of_solution_at_saturation_eV": null, "change_of_volume_Å3_per_solute_atom": null}, "structure": {"origin_choice": 2, "cell": {"a": 5.798, "b": 10.241, "c": 19.64}, "sites": [["Ti", "16g", 0.125, 0.125, 0.2513], ["Bi", "16f", 0.125, 0.292, 0.125], ["Bi", "16g", 0.125, 0.125, 0.5467]], "relaxed_in": "r²SCAN", "starting_structure": "a calculated one from the Open Quantum Materials Database"}, "ground_state": {"method": "r²SCAN", "program": "dft", "energy_above_hull_meV_per_atom": 2, "magnetic_order": "none"}, "notes_on_the_results": {"notes": ["With the Mn on Bi2, a check fails. It changes the moments of atoms over 5.1 Å away by up to 0.3 μB, so the supercell has left the crystal's magnetic state. So the numbers below are only as calculated, and none counts as a value.", "Its heat of solution on Ti is 0.47 eV, counted from antiferromagnetic δ-Mn (space group Im-3m, lower in r²SCAN than its usual form). That is for the growth of the host that favours the solute most, with a chemical potential, counted from the element at 0 K, of −0.48 eV for Ti, in equilibrium with elemental Bi and solid Ti₈Bi₉ from the Materials Project. The heat would be 0.87 eV on Bi1 and 0.97 eV on Bi2, in the growth that favours each. At saturation the heat on Ti is 0.61 eV, with chemical potentials, counted from the elements at 0 K, of −0.14 eV for Mn and −0.48 eV for Ti, in equilibrium with elemental Bi, solid Ti₈Bi₉ from the Materials Project and solid Ti₄MnBi₂ from the Materials Project. The higher the heat at saturation, the less dissolves.", "With the Mn on Ti, relaxing moves the nearest atoms: 2 Ti by 0.03 Å inwards; 8 Bi by 0.04 Å outwards on average. The Mn ends 0.04 Å off the site, and as nearest neighbours has 2 Ti at 2.92 Å and 8 Bi at 3.00 to 3.13 Å. By the cell's stress and the host's bulk modulus, each atom of Mn would swell the crystal by 4.3 Å³, or 18% of a mean atom's volume. The Mn has a moment of 4.04 μB. A real solute's may fluctuate or be screened, which this calculation can't show, and its size and heat depend on it. The cell has a net moment of 3.65 μB, along the solute's. The host's largest moments, up to 0.44 μB, are on 2 Ti at 2.9 Å from the solute's site.", "On Bi1 the Mn would change the volume by −6.1 Å³, has a moment of 4.44 μB, and has 4 Ti at 3.04 Å and 3 Bi at 3.15 to 3.20 Å.", "No site between the atoms was calculated. Each cell was relaxed again after the Mn had been pushed 0.3 Å off its place, so that no symmetry could hold it. That gained no more than 0.02 eV. A lower form may still have been missed. Zero-point motion and the entropy of vibrations are left out."]}, "run_times": {"this_property": ["Choice of a supercell: 3 s on 16 vCPUs (AMD EPYC).", "r²SCAN single point, 9 runs: from 56 s (12 atoms, 576 k-points) to 11 min (48 atoms, 144 k-points, spin-polarised) on 16 vCPUs (AMD EPYC), summing to 33 min.", "r²SCAN relaxation in a fixed cell, 12 runs (48 atoms, 3×3×3 k-mesh): from 51 s (4 steps) to 5.8 min (spin-polarised, 7 steps) on 16 vCPUs, summing to 32 min.", "Together these used 17 vCPU-hours.", "Its runs, timed or not, include those on the perfect crystal, but not any shared ones behind its elements' energies and its competing phases."]}}